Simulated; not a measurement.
{"formula": "Y3Sc2Al3O12", "space_group": "Ia-3d", "property": "the gap and the moments in a hybrid functional", "method": {"name": "a hybrid functional, starting from the crystal as relaxed in r²SCAN", "program": "dft", "settings": {"hybrid": "r2SCANh"}, "run_in": "r²SCANh", "as_run": ["The DFT code calculated the crystal as relaxed in r²SCAN, with no atom moved, in r²SCANh, which has 10% exact exchange at every range, with the rest of exchange and correlation from r²SCAN."], "in_general": "Bands and any moments are made self-consistent in the hybrid from the ground state's magnetic order, with atoms held and without spin–orbit coupling. The less a crystal screens, the more exact exchange it needs. In our tests against 125 nonmagnetic solids' measured gaps, HSE06 was mostly nearer where PBE0 gave under 5 eV, which averaged 0.5 too wide. PBE0 was nearer above. Beyond 6.5 eV both fell short. The DFT code gives the levels and the moments, and our own scripts find the band edges among them."}, "notes": ["The DFT code calculated the crystal as relaxed in r²SCAN, with no atom moved, in r²SCANh, which has 10% exact exchange at every range, with the rest of exchange and correlation from r²SCAN."], "values": {"band_gap_by_r²SCANh_in_eV": 5.86}, "structure": {"cell": {"a": 12.333}, "sites": [["Y", "24c", 0.125, 0, 0.25], ["Sc", "16a", 0, 0, 0], ["Al", "24d", 0.375, 0, 0.25], ["O", "96h", 0.0315, 0.0568, 0.6568]], "relaxed_in": "r²SCAN", "starting_structure": "a calculated one from the Materials Project"}, "notes_on_the_results": {"notes": ["Band gap (r²SCANh): 5.86 eV, direct, at Γ. r²SCAN's own gap is 4.96 eV, and direct."]}, "run_times": {"this_calculation": ["r²SCANh single point with band energies (80 atoms, 2×2×2 k-mesh, bands at 1 k-point): 56 s on 32 vCPUs (AMD EPYC)."]}}